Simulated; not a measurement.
{"formula": "Ba2NF", "space_group": "R-3m", "property": "elastic stiffness", "method": {"name": "r²SCAN, from the stresses under strains of about 1% with the atoms relaxed, at 0 K", "program": "dft", "known_error": "In our tests of r²SCAN on semiconductors and insulators without moments, the bulk modulus was typically 6% from the measured one (167 crystals), and the shear modulus 4%, mostly too high (57)."}, "notes": ["The constants are the independent ones, in Voigt's notation, with x along a and y in the plane of a and b.", "The first three moduli are a polycrystal's, as Hill's means of Reuss's and Voigt's bounds, and they give the sound speeds and the Debye temperature. The hydrostatic bulk modulus is a single crystal's, in the limit of zero pressure. The minimum conductivity is Cahill's estimate of what vibrations alone would carry in the same solid fully disordered, at high temperature, and isn't the crystal's.", "An elastically stable crystal can still have unstable vibrations.", "The remaining notes are on the crystal's structure and ground state.", "The gap in r²SCAN is typically 20 to 30% too narrow, by our tests."], "caution": "The crystal's structure or ground state is in some doubt; see the notes after the results.", "values": {"bulk_modulus_GPa": 52.2, "shear_modulus_GPa": 25.1, "young_modulus_GPa": 65.0, "poisson_ratio": 0.29, "elastically_stable": true, "elastic_constants_GPa": {"C11": 93.5, "C12": 36.2, "C13": 35.3, "C33": 72.7, "C44": 24.4, "C14": 5.1}, "density_g_per_cm3": 5.57, "hydrostatic_bulk_modulus_GPa": 51.8, "bulk_modulus_bounds_GPa": [51.8, 52.6], "shear_modulus_bounds_GPa": [24.6, 25.7], "universal_anisotropy_index": 0.23, "bulk_over_shear_modulus": 2.08, "young_moduli_along_x_y_z_GPa": [69.9, 69.9, 53.5], "linear_compressibilities_along_x_y_z_per_TPa": [5.39, 5.39, 8.52], "longitudinal_sound_speed_km_per_s": 3.92, "transverse_sound_speed_km_per_s": 2.12, "mean_sound_speed_km_per_s": 2.37, "debye_temperature_K": 248, "minimum_lattice_thermal_conductivity_W_per_m_K": 0.56}, "structure": {"cell": {"a": 3.995, "c": 19.915}, "sites": [["Ba", "6c", 0, 0, 0.2578], ["N", "3a", 0, 0, 0], ["F", "3b", 0, 0, 0.5]], "relaxed_in": "r²SCAN", "starting_structure": "a calculated one from the Materials Project"}, "ground_state": {"method": "r²SCAN", "program": "dft", "energy_above_hull_meV_per_atom": 0, "magnetic_order": "none"}, "notes_on_the_results": {"notes": ["The remaining notes are on the crystal's structure and ground state.", "Learned potentials relaxed some other structures of this formula and put them higher, and DFT didn't calculate them, so one may still be lower."]}, "run_times": {"this_property": ["r²SCAN relaxation in a fixed cell for the elastic constants, 5 runs (4 atoms, 242 k-points): from 4 s (1 step) to 25 s (5 steps) on 4 vCPUs (AMD EPYC), summing to 81 s."]}}